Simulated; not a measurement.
{"material": "LaPd2As2", "space_group": "I4/mmm (139)", "method": "Plane-wave PAW DFT in our DFT code, on a perfect, fully ordered crystal, which may really be disordered, or stable only at another pressure or temperature. The main method, r²SCAN, relaxed it at 0 K within its space group, and searched its primitive cell for a lower electronic or magnetic state. Its Fermi surface is in r²SCAN, PBEsol, LAK (the meta-GGA of Lebeda, Aschebrock and Kümmel), HSE06 and r²SCAN with spin–orbit coupling, all from that structure and any moments, with no further search. Spin–orbit coupling is left out unless it's named. The interpolated bands were cut into sheets at a row of energies, for a thermal mean at 295 K, and Chambers's formula was summed over the electrons' semiclassical orbits on them, without magnetic breakdown. Except in any section on phonons, the scattering isn't calculated. Every state is assumed to have either the same mean free path λ or the same relaxation time, whose size then cancels from the weak-field Hall coefficient.", "definitions": "The Hall tensor R is that of E = (R B) × J, and is negative for electrons. Its mean is a third of its trace. The Hall density is 1/|eR|, from that mean, and counts the carriers only for a single round pocket. ρλ is the resistivity times an equal path, and its mean is that of the mean conductivity. The Hall mobility is the size of the mean R over the mean resistivity, so in an anisotropic metal it mixes directions. It's left out where the anisotropy is extreme, or puts it above the mobility for every choice of axes. The ballistic conductance is per area of the named plane. x lies along a, y in the plane of a and b, and z at right angles to both.", "tests": "Our tests, as shares of a Hall tensor's largest component (or of 0.5e-10 m³/C, if that is more), for assumed scattering: in the main method, finer meshes and sheets moved about 4,000 metals' tensors at 0 K by a median 0.3%, about one in 100 by over 10%, and the worst by 56%. Our own sum over the triangles stands in for the orbits where the usual sheets failed, where ρλ differs over tenfold between directions, or where the tensors at 0 and 295 K lie very far apart. In PBEsol, VASP with BoltzTraP2 repeated 131 cells of up to 8 atoms within a median 2.5% for equal paths and 5% for equal times, though a tenth were over about 20% off, and the worst 73%. The finer settings moved the mean transverse magnetoresistance at 100 T nm by a median 0.3% of itself and up to 20%, where it's over 0.001%. HSE06's k-mesh is twice as coarse as the others', and neither it nor the phonons' meshes were tested.", "lab_check": "Our Hall coefficients missed their lab check, which was fixed beforehand for equal paths. In 15 nonmagnetic compounds at room temperature, two of them silicides and none an aluminide, the main method's differed from the measured ones by a median 59%, with one sign wrong, and 5 of 14 elements' signs were wrong too. For equal times the compounds' differed by 57%, with no sign wrong. With the phonons' own scattering they differed by 39%, with no sign wrong, in the 14 that gave a value. Most of the measurements are of films or were read off figures, and three doubtful ones were left out. Other studies of three of our worst misses, which we looked for only afterwards, differ from those used by up to tenfold and lie nearer to ours, so these figures may overstate our errors up to twofold.", "series": ["Crystals in I4/mmm with 2 As, 2 Pd and 1 X in the primitive cell: Hall coefficients", "Crystals in I4/mmm with 2 As, 1 La and 2 X in the primitive cell: Hall coefficients", "Crystals in I4/mmm with 1 La, 2 Pd and 2 X in the primitive cell: Hall coefficients"], "with_the_phonons'_scattering": "Its phonons weren't calculated, so its stability is unchecked too.", "Hall_coefficient_at_295_K_for_assumed_scattering_1e-10_m3_C": {"r²SCAN": {"equal_mean_free_paths": {"field along a": 4.07, "field along c": 2.11, "mean": 3.42}, "equal_relaxation_times": {"field along a": 1.84, "field along c": 0.582, "mean": 1.42}}, "PBEsol": {"equal_mean_free_paths": {"field along a": 3.92, "field along c": 2.63, "mean": 3.49}, "equal_relaxation_times": {"field along a": 2.17, "field along c": 0.827, "mean": 1.72}}, "LAK": {"equal_mean_free_paths": {"field along a": 4.02, "field along c": 2.26, "mean": 3.43}, "equal_relaxation_times": {"field along a": 1.64, "field along c": 0.794, "mean": 1.36}}, "HSE06": {"equal_mean_free_paths": {"field along a": 4.33, "field along c": 2.9, "mean": 3.86}, "equal_relaxation_times": {"field along a": 1.85, "field along c": 0.972, "mean": 1.56}}, "r²SCAN with spin–orbit coupling": {"equal_mean_free_paths": {"field along a": 4.04, "field along c": 2.14, "mean": 3.41}, "equal_relaxation_times": {"field along a": 1.9, "field along c": 0.68, "mean": 1.49}}}, "its_mean_for_equal_paths": {"sign": "All 5 methods with a value have it positive, though they share that assumption.", "range_across_methods_1e-10_m3_C": 0.45, "as_percent_of_their_mean_size": 13.0}, "from_that_mean": {"r²SCAN": {"sign": "as of holes", "Hall_density_1e22_per_cm3": 1.82, "Hall_density_per_atom": 0.357, "Hall_mobility_for_each_nm_of_path_cm2_V_s": 1.81}, "PBEsol": {"sign": "as of holes", "Hall_density_1e22_per_cm3": 1.79, "Hall_density_per_atom": 0.35, "Hall_mobility_for_each_nm_of_path_cm2_V_s": 1.93}, "LAK": {"sign": "as of holes", "Hall_density_1e22_per_cm3": 1.82, "Hall_density_per_atom": 0.356, "Hall_mobility_for_each_nm_of_path_cm2_V_s": 1.79}, "HSE06": {"sign": "as of holes", "Hall_density_1e22_per_cm3": 1.62, "Hall_density_per_atom": 0.317, "Hall_mobility_for_each_nm_of_path_cm2_V_s": 1.99}, "r²SCAN with spin–orbit coupling": {"sign": "as of holes", "Hall_density_1e22_per_cm3": 1.83, "Hall_density_per_atom": 0.358, "Hall_mobility_for_each_nm_of_path_cm2_V_s": 1.8}}, "by_band_in_r²SCAN_for_equal_paths": {"about": "The bands near the Fermi level, upwards in energy, but for those with next to no part. Two that a screw axis sticks together on a face of the zone count as one.", "bands": [{"percent_of_the_conductivity": 34.1, "part_of_the_mean_Hall_coefficient_1e-10_m3_C": 3.35}, {"percent_of_the_conductivity": 64.8, "part_of_the_mean_Hall_coefficient_1e-10_m3_C": 0.474}, {"percent_of_the_conductivity": 1.1, "part_of_the_mean_Hall_coefficient_1e-10_m3_C": -0.403}]}, "magnetoresistance": {"about": "The rise of the resistivity in a field, in % and to no finer than 0.001, for equal paths. It depends only on the field times the path. A mean is over fields and currents along x, y and z. These values have no lab check.", "transverse_mean": {"r²SCAN": {"100 T nm": 0.89, "1000 T nm": 22.0}, "PBEsol": {"100 T nm": 1.0, "1000 T nm": 25.0}, "LAK": {"100 T nm": 0.82, "1000 T nm": 21.0}, "HSE06": {"100 T nm": 0.84, "1000 T nm": 21.0}, "r²SCAN with spin–orbit coupling": {"100 T nm": 0.86, "1000 T nm": 22.0}}, "longitudinal_mean": {"r²SCAN": {"100 T nm": 0.53, "1000 T nm": 12.0}, "PBEsol": {"100 T nm": 0.63, "1000 T nm": 14.0}, "LAK": {"100 T nm": 0.51, "1000 T nm": 12.0}, "HSE06": {"100 T nm": 0.5, "1000 T nm": 11.0}, "r²SCAN with spin–orbit coupling": {"100 T nm": 0.51, "1000 T nm": 12.0}}, "in_r²SCAN_at_100_T_nm": {"field along x": {"current along x": 0.5, "current along y": 0.67, "current along z": 1.6}, "field along y": {"current along x": 0.67, "current along y": 0.5, "current along z": 1.6}, "field along z": {"current along x": 0.45, "current along y": 0.45, "current along z": 0.57}}}, "Fermi_surface": {"r²SCAN": {"rho_lambda_1e-16_ohm_m2": {"along a": 22.0, "along c": 14.6, "mean": 18.9}, "mean_speed_1e5_m_s": 6.59, "ballistic_conductance_1e15_S_m2": {"(001)": 0.443, "(100)": 0.352, "(110)": 0.364, "(101)": 0.373, "(111)": 0.374}}, "PBEsol": {"rho_lambda_1e-16_ohm_m2": {"along a": 21.9, "along c": 13.3, "mean": 18.1}, "mean_speed_1e5_m_s": 6.28, "ballistic_conductance_1e15_S_m2": {"(001)": 0.483, "(100)": 0.358, "(110)": 0.37, "(101)": 0.385, "(111)": 0.384}}, "LAK": {"rho_lambda_1e-16_ohm_m2": {"along a": 22.0, "along c": 15.2, "mean": 19.1}, "mean_speed_1e5_m_s": 6.71, "ballistic_conductance_1e15_S_m2": {"(001)": 0.426, "(100)": 0.349, "(110)": 0.361, "(101)": 0.371, "(111)": 0.372}}, "HSE06": {"rho_lambda_1e-16_ohm_m2": {"along a": 22.1, "along c": 15.6, "mean": 19.4}, "mean_speed_1e5_m_s": 7.96, "ballistic_conductance_1e15_S_m2": {"(001)": 0.418, "(100)": 0.348, "(110)": 0.357, "(101)": 0.367, "(111)": 0.368}}, "r²SCAN with spin–orbit coupling": {"rho_lambda_1e-16_ohm_m2": {"along a": 22.1, "along c": 14.7, "mean": 18.9}, "mean_speed_1e5_m_s": 6.53, "ballistic_conductance_1e15_S_m2": {"(001)": 0.441, "(100)": 0.35, "(110)": 0.362, "(101)": 0.372, "(111)": 0.373}}}, "at_0_K": {"Hall_coefficient_1e-10_m3_C": {"r²SCAN": {"equal_mean_free_paths": {"field along a": 4.58, "field along c": 2.63, "mean": 3.93}, "equal_relaxation_times": {"field along a": 1.82, "field along c": 0.56, "mean": 1.4}}}, "largest_change_of_a_component_with_finer_meshes_and_sheets_in_r²SCAN": {"equal_mean_free_paths": {"1e-10_m3_C": 0.011, "percent_of_the_largest_component": 0.2}, "equal_relaxation_times": {"1e-10_m3_C": 0.002, "percent_of_the_largest_component": 0.1}}}, "copper_calculated_likewise": {"Hall_coefficient_at_295_K_1e-10_m3_C": {"with_the_phonons'_scattering": {"r²SCAN": -0.399, "PBEsol": -0.389, "RPBE": -0.477}, "equal_mean_free_paths": {"r²SCAN": -0.357, "PBEsol": -0.358, "LAK": -0.35, "HSE06": -0.375}, "equal_relaxation_times": {"r²SCAN": -0.452, "PBEsol": -0.453, "LAK": -0.444, "HSE06": -0.472}}, "transverse_magnetoresistance_at_100_T_nm_percent": {"r²SCAN": 0.027, "PBEsol": 0.027, "LAK": 0.027, "HSE06": 0.028}}, "structure_in_r²SCAN": {"conventional_cell": {"lengths_A": [4.3333, 4.3333, 10.4259], "angles_deg": [90.0, 90.0, 90.0]}, "primitive_vectors_A": [[-2.1666, 2.1666, 5.213], [2.1666, -2.1666, 5.213], [2.1666, 2.1666, -5.213]], "fractional_sites": [["La", 0.0, 0.0, 0.0], ["Pd", 0.75, 0.25, 0.5], ["Pd", 0.25, 0.75, 0.5], ["As", 0.3794, 0.3794, 0.0], ["As", 0.6206, 0.6206, 0.0]]}, "run_times": ["r²SCAN relaxation of the crystal, with a search for lower electronic states, in our DFT code (5 atoms): 373 s on 32 vCPUs (AMD EPYC 9755).", "r²SCAN Fermi sheets at 295 K, with their orbits in a magnetic field, in our DFT code (5 atoms): 117 s on 16 vCPUs (AMD EPYC).", "r²SCAN Fermi sheets at 0 K, with their orbits in a magnetic field, in our DFT code, 2 runs (5 atoms): 27 to 51 s each on 16 vCPUs (AMD EPYC, Intel Xeon).", "PBEsol Fermi sheets at 295 K, with their orbits in a magnetic field, in our DFT code (5 atoms): 65 s on 16 vCPUs (Intel Xeon).", "LAK Fermi sheets at 295 K, with their orbits in a magnetic field, in our DFT code (5 atoms): 56 s on 16 vCPUs (AMD EPYC 9R45).", "HSE06 Fermi sheets at 295 K, with their orbits in a magnetic field, in our DFT code (5 atoms): 148 s on 16 vCPUs (Intel Xeon).", "r²SCAN with spin–orbit coupling Fermi sheets at 295 K, with their orbits in a magnetic field, in our DFT code (5 atoms): 113 s on 16 vCPUs (AMD EPYC)."]}